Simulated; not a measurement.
{"property": "capture of carriers at a defect's level", "host": "β-Ga₂O₃", "formula": "Ga2O3", "space_group": "C2/m", "defect": "S on a site of O next to an interstitial O", "symbol": "S_O–O_i", "level": "(+2/+1)", "lies_on": "site 1 of O's 3 kinds (3 Ga at a mean 1.91 Å in the crystal)", "method": "Every value is calculated by DFT, and not measured, in our plane-wave PAW DFT code. Each is under its method's name: the screened hybrid HSE06; DD-r²SCAN, which is r²SCAN with a share of 1/ε∞ = 0.265 of unscreened exact exchange; the middle-range hybrid HISS; or plain r²SCAN, whose gap is too narrow. The cell has 170 sites, on r²SCAN's lattice, with one mean-value k-point and smooth cutoffs centred on 510 eV (HSE06 and HISS) and 540 eV (DD-r²SCAN and r²SCAN). Each charge's start came from a search of many sites, shapes and spins in r²SCAN and HSE06, on an earlier build. HSE06 relaxed those starts. To find two states that a downhill path joins, one charge's structure is then given the other charge and relaxed. Each method relaxed both states at those spins, and followed each along the line through the minima, with closed shells kept unpolarised. Lower electronic states were searched for at both minima's structures, and not at the other points. The points take a looser SCF tolerance than the default, which moved a test's energy by under 0.2 meV. Where the carrier leaves its orbital on the defect, the difference of the two curves is extended as a straight line. Levels have Kumagai and Oba's correction (Phys. Rev. B 89, 195205), and count from that method's own band edges. The ions beyond the cell are added, as a second vibration that a point charge displaces, to the relaxation energies, Huang–Rhys factors, light, barriers and cross-sections. Cross-sections follow Alkauskas, Yan and Van de Walle (Phys. Rev. B 90, 075202), on each method's anharmonic curves. All take HSE06's electron–phonon coupling with the bands within 26 meV of the edge, uncorrected for the cell's charge, and a point charge's Sommerfeld factor at HSE06's harmonic mean mass. That analysis is by our own code. There is no spin–orbit coupling, dispersion term, vibrational entropy or narrowing of the gap by vibrations.", "lab_check": {"result": "This kind missed most of the marks that were set before it was compared with measurements. Only its levels passed. The figures are HSE06's, mostly for Si, Ge and GaN, and no gate oxide or silicon nitride was checked.", "levels": "Passed in HSE06 and DD-r²SCAN, and missed in the other two. 55 of 57 were found, and missed by 0.13 eV on average (10% of the gap), and by up to 0.67. DD-r²SCAN's missed by 0.13, HISS's by 0.18 and r²SCAN's by 0.28. Differences within a host missed by 0.14 eV, which is 90% of their mean size, though those over 0.2 eV had the right sign in 93% of pairs. The only three in oxides (Ga₂O₃ and ZnO) were all about 0.4 eV too shallow (34 to 71% of their depth). HSE06's gaps of GaN and AlN are 8% too narrow, and the other hybrids' 5 to 16% too wide. Oxides' gaps may be further off.", "relaxation_energies": "Missed. 20 were too large by 0.17 eV on average (53% of the measured mean), as an offset and not a factor, and the other hybrids' were larger still. In GaN about 0.07 eV of that comes from how the measured ones are defined. Changes within a host were good to 28%, and those over 0.1 eV had the right sign in 96% of pairs. Ten phonon energies were 37% too low, largely as they leave out the ions beyond the cell.", "light": "Missed. All 16 energies were too low, by 0.45 eV on average (17%; DD-r²SCAN's missed by 12% and HISS's by 11%) and by up to 1.3 in ZnO, though changes over 0.2 eV within a host all had the right sign. Ten widths in GaN were within 11% on average, but their order was unreliable.", "cross_sections": "Missed badly. 30 of 44 got a value. The 16 that release under three times their relaxation energy were off by a median factor of 10, and by up to 10⁵. The other 14 were off by a median factor of about 6,000, and by up to 10¹⁰ or more, nearly all too low, as were all 7 at attractive centres.", "barriers": "Missed. The cross-sections' own had a value for only 11, which missed by 0.02 eV on average, or as much as their size. Of the 16 classical barriers on the curves, 8 were under 0.1 eV, and the rest were 0.12 to 2.3 eV. So a high barrier or a small cross-section here doesn't show that the real capture is slow."}, "known_error": "A random sample, of 69 levels of 25 defects, was repeated in HSE06 in a cell about twice as large, at one k-point. In gaps over 2 eV the levels moved by 0.3% of the gap on average, the relaxation energies by 1.5% of their mean and the barriers by 5% of theirs. In narrower gaps those were 1.3%, 7% and 27%, the last mostly in a few cases. Cross-sections typically moved under twofold, but at worst by over 10⁵ (in Ge). By the later, fuller set of those repeats, about one in nine distances between the minima, and one in seven Huang–Rhys factors, moved by 10% or more. Searching 26 crossings in all coordinates changed their barriers by about 20% of their mean, and lowered 5 by over 0.1 eV. In a small cell, VASP's HSE06 repeated 172 sums of the two relaxation energies to 0.3% of their mean in the wider gaps, and to 0.5% in the narrower. In one more it ended in another electronic state, and was 55% higher. A barrier that rests on an extended curve is rough. Searching 61 defects again, with three times the random moves, found a lower state at 7 of their 183 stable charges (4%).", "definitions": "Q is the mass-weighted distance along the straight line from the higher charge's minimum (x = 0) to the lower's (x = 1). A charge's relaxation energy is its energy at the other's structure above its own minimum. Its phonon energy is from the cell's curvature along Q about that minimum, and its Huang–Rhys factor counts the phonons in its relaxation. A barrier on the curves is the least classical energy at which the two states meet, with the carrier at its band's edge. Tunnelling or a crossing off the line can make a real activation energy far lower, and a repulsive centre's field adds to it. Marcus's is (released − λ)²/4λ, for the mean relaxation energy λ, where the two are within twofold. A capture is inverted if it releases more than the final charge's relaxation energy. Light's energies are vertical ones, between the level and that band's edge. They're given where they lie in the gap and both charges keep the carrier on the defect, and don't show that it glows. A width is at half height, for a Gaussian. It takes one vibration along the line for all those in the cell, and so is narrower than they would give wherever soft and stiff ones both take part. A cross-section is for direct capture by many phonons alone, into one final structure, and is the coefficient over √(3kT/m), with the density-of-states mass. It leaves out capture through excited or hydrogen-like states, other vibrations, Auger capture and light, so a real one can be far larger. The carrier is taken to be in its band, though many oxides trap holes by themselves. A host's atom between the sites, with an empty site beside it, has sometimes just swung aside by about 1 Å, with its bonds whole. A small v is a vacancy.", "notes_with_values_in_HSE06_unless_they_name_another_method": ["In this host HSE06 traps a hole with no defect, about 0.24 eV from its band's edge. So a defect binds one only by as much as its level is deeper than that.", "Some of these results are doubtful; see the notes after them."], "band_gap_eV": {"HSE06": 4.21, "DD-r²SCAN": 5.54, "HISS": 5.39, "r²SCAN": 3.02}, "level_above_valence_band_eV": {"HSE06": 2.41, "DD-r²SCAN": 3.01, "HISS": 3.08, "r²SCAN": 1.33}, "distance_between_the_minima_u½Å": {"HSE06": 5.64, "DD-r²SCAN": 5.95, "HISS": 6.1, "r²SCAN": 5.37}, "longest_move_of_an_atom_Å": {"HSE06": 0.85, "DD-r²SCAN": 0.88, "HISS": 0.9, "r²SCAN": 0.82}, "part_of_each_relaxation_energy_from_ions_beyond_the_cell_eV": 0.3, "states": [{"charge": 2, "net_spin_μB": 0, "structure_in_HSE06": "One S lies between the sites, with 2 O at 1.57 to 1.61 Å and 2 Ga at 2.36 to 2.51 Å. Of the host's other atoms, these have drawn apart: Ga–O from 1.94 to 2.80 Å and Ga–O from 1.83 to 2.59 Å.", "relaxation_energy_eV": {"HSE06": 2.25, "DD-r²SCAN": 2.46, "HISS": 2.72, "r²SCAN": 1.69}, "phonon_energy_meV": {"HSE06": 49, "DD-r²SCAN": 45, "HISS": 47, "r²SCAN": 45}, "Huang_Rhys_factor": {"HSE06": 44.0, "DD-r²SCAN": 52.0, "HISS": 55.0, "r²SCAN": 35.0}}, {"charge": 1, "net_spin_μB": 1, "structure_in_HSE06": "One S lies between the sites, with 1 O at 1.58 Å and 2 Ga at 2.30 to 2.68 Å. Of the host's other atoms, these have drawn apart: Ga–O from 1.83 to 2.64 Å.", "relaxation_is_a_rough_one_from_an_extended_curve_in": "HSE06, DD-r²SCAN, HISS and r²SCAN", "relaxation_energy_eV": {"HSE06": 3.06, "DD-r²SCAN": 3.58, "HISS": 3.7, "r²SCAN": 2.93}, "phonon_energy_meV": {"HSE06": 39, "DD-r²SCAN": 39, "HISS": 39, "r²SCAN": 40}, "Huang_Rhys_factor": {"HSE06": 74.0, "DD-r²SCAN": 87.0, "HISS": 90.0, "r²SCAN": 70.0}}], "electron_capture": {"reaction": "S_O–O_i(+2) + e⁻ → S_O–O_i(+1)", "centre": "attractive", "energy_released_eV": {"HSE06": 1.8, "DD-r²SCAN": 2.53, "HISS": 2.31, "r²SCAN": 1.69}, "barrier_rests_on_an_extended_curve_in": "HSE06, DD-r²SCAN, HISS and r²SCAN", "Marcus's_barrier_eV": {"HSE06": 0.07, "DD-r²SCAN": 0.02, "HISS": 0.06, "r²SCAN": 0.04}, "absorbed_light_that_frees_the_carrier_eV": {"HSE06": 4.05, "DD-r²SCAN": 5.0, "HISS": 5.03}, "doubts_on_the_cross_section": "An attractive centre often captures much faster through its hydrogen-like states.", "direct_multiphonon_cross_section_at_300_K_cm²": {"HSE06": 4.3e-19, "DD-r²SCAN": 6.5e-17, "HISS": 1.5e-18, "r²SCAN": 1e-18}, "its_range_among_the_hybrids_in_decades": 2.2, "in_HSE06": {"coupling_eV_per_u½Å": 0.005, "coupling_taken_at": "S_O–O_i(+1)", "Sommerfeld_factor_at_300_K": 15.0, "coefficient_at_300_K_cm³_per_s": 9.6e-12, "cross_section_cm²": {"150 K": 2.5e-21, "450 K": 4.8e-18}, "its_activation_energy_near_300_K_eV": 0.18}}, "hole_capture": {"reaction": "S_O–O_i(+1) + h⁺ → S_O–O_i(+2)", "centre": "repulsive", "energy_released_eV": {"HSE06": 2.41, "DD-r²SCAN": 3.01, "HISS": 3.08, "r²SCAN": 1.33}, "barrier_on_the_curves_eV": {"HSE06": 0.01, "HISS": 0.06, "r²SCAN": 0.07}, "Marcus's_barrier_eV": {"HSE06": 0.01, "DD-r²SCAN": 0.0, "HISS": 0.0, "r²SCAN": 0.1}, "emitted_light_eV": {"HSE06": 0.16, "DD-r²SCAN": 0.55, "HISS": 0.36}, "no_cross_section": "No usable electron–phonon coupling was obtained."}, "agreement_between_methods": {"the_level_lies": {"in the gap's upper half": "HSE06, DD-r²SCAN and HISS", "in the gap's lower half": "r²SCAN"}, "the_lower_barrier_on_the_curves_is": {"the hole's": "HSE06, HISS and r²SCAN", "neither, within 0.05 eV or both too high": "DD-r²SCAN"}, "the_electron's_capture_is": {"not inverted": "HSE06, DD-r²SCAN, HISS and r²SCAN"}, "the_hole's_capture_is": {"inverted": "HSE06, DD-r²SCAN and HISS", "not inverted": "r²SCAN"}, "range_of_λ_among_the_hybrids_as_percent_of_its_mean": 19}, "atoms_in_HSE06": {"orbital_that_takes_the_carrier": "By Löwdin's projections at x = 0.5 and one k-point, which can make like atoms differ, it has 49% on S1 (mostly p), 23% on O2 (mostly p) and 9% on O1 (mostly p), and 1% on the half of the atoms that is furthest from the defect.", "bonds_and_near_distances_that_change_most_Å_from_+2_to_+1": ["Ga6–O2 2.804 → 1.931", "O2–S1 1.611 → 2.465", "O2–Ga5 2.479 → 1.995", "Ga2–S1 2.512 → 2.677", "Ga4–O1 2.122 → 1.992", "Ga6–O4 1.910 → 2.031"], "columns": "atom | place at x = 0, in Å from the defect's middle | move to x = 1, in Å | moments at x = 0 and 1, in μB | Bader charges likewise", "nearest_atoms": ["S1 | 0.00 0.00 0.00 | -0.17 -0.04 0.02 | 0.00 0.54 | 1.25 0.55", "O1 | -1.31 -0.34 0.81 | -0.19 0.17 0.05 | 0.00 0.13 | -1.35 -1.32", "O2 | 0.88 -1.31 -0.30 | 0.63 -0.36 -0.43 | 0.00 0.10 | -1.30 -1.29", "O3 | 1.65 1.40 -0.82 | -0.11 -0.06 0.08 | 0.00 0.09 | -1.31 -1.28", "Ga1 | -1.57 -0.11 -1.76 | -0.02 -0.02 -0.03 | 0.00 0.01 | 1.91 1.90", "Ga2 | 1.80 1.37 1.09 | 0.04 -0.01 0.03 | 0.00 0.01 | 1.97 1.97", "Ga3 | 1.86 -1.66 1.37 | -0.03 -0.01 -0.26 | 0.00 0.01 | 1.97 1.97", "Ga4 | -1.50 1.43 1.97 | -0.05 0.04 0.01 | 0.00 0.01 | 2.04 2.05", "Ga5 | 1.91 0.00 -2.14 | -0.03 -0.17 0.14 | 0.00 0.00 | 2.03 2.05", "Ga6 | 1.77 -3.35 -2.02 | -0.02 0.12 0.16 | 0.00 0.00 | 2.02 2.05", "O4 | 1.90 -4.76 -3.30 | -0.01 0.05 0.06 | 0.00 0.00 | -1.35 -1.34"]}, "curves_in_HSE06": {"columns": "x | Q in u½Å | the cell's energy in eV above its own minimum, of S_O–O_i(+2) | of S_O–O_i(+1). Brackets mark a point that the curve leaves out, as one charge's electrons are changing their state there or before it, and a dash one that wasn't obtained.", "points": ["-0.41 | -2.33 | 2.647 | (4.551)", "-0.32 | -1.83 | 1.443 | (3.348)", "-0.23 | -1.30 | 0.637 | (2.541)", "-0.15 | -0.84 | 0.235 | (2.137)", "0.00 | 0.00 | 0.000 | (1.890)", "0.12 | 0.70 | 0.108 | (1.945)", "0.25 | 1.41 | 0.358 | 1.819", "0.38 | 2.11 | 0.662 | 1.378", "0.50 | 2.82 | 0.966 | 0.940", "0.62 | 3.52 | 1.237 | 0.570", "0.75 | 4.23 | 1.473 | 0.278", "0.88 | 4.93 | 1.695 | 0.078", "1.00 | 5.64 | 1.951 | 0.000", "1.17 | 6.61 | 2.491 | 0.201", "1.29 | 7.27 | 3.093 | 0.640", "1.41 | 7.94 | 4.014 | 1.440", "1.52 | 8.59 | 5.298 | 2.640"]}, "host_crystal": {"primitive_cell_Å": ["0.0000 3.0398 0.0000", "-1.3888 0.0000 5.6410", "6.1283 -1.5199 0.0022"], "supercell_matrix": [[-2, -2, -1], [-4, 1, 0], [1, -1, -2]], "nearest_image_Å": 12.6, "means_over_directions_in_r²SCAN": {"optical_permittivity": 3.78, "static_permittivity": 11.0, "mean_longitudinal_optical_phonon_meV": 80}, "masses_of_one_band_and_valley_in_HSE06": {"electron": {"density_of_states": 0.27, "harmonic_mean": 0.27}, "hole": {"density_of_states": 3.7, "harmonic_mean": 3.6}}}, "notes_on_the_results": {"notes_with_values_in_HSE06_unless_they_name_another_method": ["This S_O–O_i(+2) lies 0.10 eV above the lowest that was found at that charge, and so is metastable. The level between the two charges' lowest states is at 2.51 eV from the valence band's edge.", "In S_O–O_i(+2), S has left its site.", "At the other charge's structure S_O–O_i(+2) has a lower electronic state than the one whose values are given: by 0.08 eV in DD-r²SCAN (net spin 0 μB) and 0.07 eV in HISS (net spin 0 μB).", "In S_O–O_i(+1), S has left its site.", "S_O–O_i(+1) is never the lowest charge if another defect of the same atoms counts at +2 (a negative U), by at least 0.28 eV: +2 and 0 are equal at 2.23 eV from the valence band's edge.", "In HSE06, DD-r²SCAN, HISS and r²SCAN an atom moves by over 0.6 Å, so one straight vibration describes the change only roughly."]}, "run_times": ["HSE06 relaxation and search for lower electronic states in our DFT code, 4 runs (171 atoms): 23 to 32 s each on one H100.", "HSE06 in our DFT code: both charges' relaxations, the points of both curves, and the searches for lower electronic states (171 atoms): 287 s on one H100.", "HSE06 relaxation of the perfect supercell, and band edges in the primitive cell, in our DFT code (170 atoms): 19 s on one H200.", "HSE06 electron–phonon couplings with the band edges in our DFT code (171 atoms): 117 s on one H100.", "DD-r²SCAN in our DFT code: both charges' relaxations, the points of both curves, and the searches for lower electronic states (171 atoms): 364 s on one H100.", "DD-r²SCAN relaxation of the perfect supercell, and band edges in the primitive cell, in our DFT code (170 atoms): 17 s on one H200.", "HISS in our DFT code: both charges' relaxations, the points of both curves, and the searches for lower electronic states (171 atoms): 325 s on one H100.", "HISS relaxation of the perfect supercell, and band edges in the primitive cell, in our DFT code (170 atoms): 51 s on one H200.", "r²SCAN in our DFT code: both charges' relaxations, the points of both curves, and the searches for lower electronic states (171 atoms): 1,546 s on 32 vCPUs (AMD EPYC 9755).", "r²SCAN relaxation of the perfect supercell, and band edges in the primitive cell, in our DFT code (170 atoms): 20 s on 32 vCPUs (AMD EPYC)."]}